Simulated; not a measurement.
{"conductor": "CuAl2 (θ phase)", "boundary": "(211) twin boundary", "disorientation_deg": 68, "guest": "Sn in place of Al", "series": ["The resistance that guests add to the (211) twin boundary of CuAl2 (θ phase)", "The resistance that Sn adds to conductors' grain boundaries"], "method": "Landauer transmission at zero bias between two semi-infinite perfect crystals, from plane-wave PAW DFT in our DFT code, in r²SCAN, PBEsol and LAK (the meta-GGA of Lebeda, Aschebrock and Kümmel), all on one structure. The junction's potential comes from a slab of 120 atoms, with about 15 Å or more of each crystal, k-points that span 38 Å or more, a Gaussian smearing of 0.1 eV and no search for lower electronic states. Each crystal's potential comes from a bulk run of its own. The plane waves fade out smoothly around 450 eV in r²SCAN, 360 eV in PBEsol and 570 eV in LAK. The conductance per area, G, is averaged over the electrons' energies at 300 K, with the atoms at rest, and is summed over 1,260 inequivalent k-points in r²SCAN, which the program refined. With G₁ and G₂ the perfect crystals' ballistic conductances, the specific resistance is 1/G − (1/G₁ + 1/G₂)/2, a formula that takes the arriving electrons' directions to be randomised. 1 fΩ m² is 10⁻¹⁵ Ω m². Those sizes and methods are of the cell with 2.71 guests per nm². The clean boundary has the same cutoffs, in its own repeat.", "structure_found_by": "The clean boundary is flat, ordered and at 0 K. 873 trials on interatomic potentials, ranked by the learned potential PET-MAD, proposed its forms, at the crystal's own composition. r²SCAN relaxed the best in a periodic bicrystal, whose boundaries are about 14 Å apart, and this is the lowest that ended soundly, or the simplest that ties with it. It was then set between two perfect crystals at r²SCAN's lattice, which were held at the offset of that bicrystal's grains, and r²SCAN relaxed the 19 Å between them again, in a slab with about 7 Å or more of each. At 1.36 guests per nm², a learned potential proposed the guest's sites, r²SCAN relaxed 10 of them, and the lowest sound one was taken. Each denser cell starts from that site in a smaller repeat, with no new search, so it needn't be the lowest form at its coverage, and whether it would form wasn't calculated. Every cell was relaxed as a bicrystal with guests at one of its two boundaries, whose grains could part and slide, and then between perfect crystals as the clean one was. The guests are an ordered array, and not a random one. The dilute guest had no moment over 0.1 μB, so no cell has spin.", "tests": "On 15 ordered grain boundaries in 11 conductors, 25 Å of each crystal in the slab changed the resistance by at most 0.5%. Relaxing a region about 10 Å thicker around each of those boundaries changed its resistance by at most 2%. As a second code, SIESTA with TBtrans repeated 200 of our smaller ordered boundaries in PBEsol, on the same structures and by the same formula. Of those, 95 had a guest, and 183 were drawn at random. It gave no result on 2 more. Our DFT code's whole resistance differed from SIESTA's by a median 1.3%, and by at most 20%. In seven null tests, in which the guest was the host's own atom in a shaken supercell, the resistance came within 1.5% of the clean boundary's, and our margin for a real change is twice that. Without the refined run, what the guests add in the main method moved by a median 0.2% of the clean boundary's resistance, and by at most 3%, in 51 cells of 19 cases. A null test at copper's coherent twin was then 3.6% off, so without that run the margin is 7% at a boundary that reflects under a tenth.", "lab_check": "We found no usable measurement of what a known amount of an impurity adds to a boundary's resistance. On elemental metals' clean boundaries this method missed its lab check, as in earlier studies, since real polycrystals resisted up to several times as much.", "doubts": ["Some of these results are doubtful; see the notes after them."], "the_dilute_site": {"about": "In r²SCAN, PBEsol and RPBE, on r²SCAN's structures, scaled to each method's lattice, at a fixed length and at 0 K. A negative energy favours the boundary over the guest's lowest such site in the bulk. In 20 tests, twice the area moved such an energy by about 0.04 eV on average (3 to 6% of the mean size), and by 0.2 eV at most. The lab check above isn't of these energies.", "sort": "in place of Al", "distance_from_the_boundary's_plane_A": 1.26, "segregation_energy_eV": {"r²SCAN": -0.12, "PBEsol": -0.1, "RPBE": -0.1}}, "by_coverage": [{"guests_per_nm2": 1.36, "guests'_spacing_along_their_rows_and_between_those_A": [8.4, 8.8], "doubts": ["Some of these results are doubtful; see the notes after them."], "results": {"r²SCAN": {"specific_resistance_fOhm_m2": 0.918, "conductance_per_fOhm_m2": 0.5077, "perfect_crystal's_ballistic_conductance_per_fOhm_m2": 0.951, "percent_of_channels_reflected": 46.6, "program's_estimate_of_the_k_sum's_error_in_the_conductance_percent": 0.8}, "PBEsol": {"specific_resistance_fOhm_m2": 0.872, "conductance_per_fOhm_m2": 0.5303, "perfect_crystal's_ballistic_conductance_per_fOhm_m2": 0.986, "percent_of_channels_reflected": 46.2, "program's_estimate_of_the_k_sum's_error_in_the_conductance_percent": 0.8}, "LAK": {"specific_resistance_fOhm_m2": 0.951, "conductance_per_fOhm_m2": 0.4941, "perfect_crystal's_ballistic_conductance_per_fOhm_m2": 0.932, "percent_of_channels_reflected": 47.0, "program's_estimate_of_the_k_sum's_error_in_the_conductance_percent": 0.8}}, "clean_boundary's_specific_resistance_fOhm_m2": {"r²SCAN": 0.914, "PBEsol": 0.867, "LAK": 0.948}, "added_resistance_fOhm_m2": {"r²SCAN": 0.004, "PBEsol": 0.005, "LAK": 0.003}, "added_as_percent_of_the_clean": {"r²SCAN": 0, "PBEsol": 1, "LAK": 0}, "agreement": "The change is within our margin of 3% in every method.", "in_r²SCAN": {"guest's_neighbours_within_1.25_times_its_shortest_bonds_A": {"Cu": [2.6, 2.72, 2.73], "Al": [2.81, 2.91, 2.93, 3.02, 3.07, 3.09, 3.09, 3.11, 3.3]}, "widening_over_the_clean_boundary_A": 0.06, "grains'_slide_from_the_start_A": 0.03, "largest_change_in_a_distance_under_3.5_A_from_the_start_A": 0.04, "guest's_Bader_charge_e": -0.44}, "notes_on_the_results": {"doubts": ["In r²SCAN and PBEsol and LAK this cell or the clean one lacks the second, refined self-consistent run, so their difference is less sure."]}}, {"guests_per_nm2": 2.71, "guests'_spacing_along_their_rows_and_between_those_A": [4.9, 7.6], "doubts": ["Some of these results are doubtful; see the notes after them."], "results": {"r²SCAN": {"specific_resistance_fOhm_m2": 0.936, "conductance_per_fOhm_m2": 0.5032, "perfect_crystal's_ballistic_conductance_per_fOhm_m2": 0.951, "percent_of_channels_reflected": 47.1, "program's_estimate_of_the_k_sum's_error_in_the_conductance_percent": 0.7}, "PBEsol": {"specific_resistance_fOhm_m2": 0.883, "conductance_per_fOhm_m2": 0.5274, "perfect_crystal's_ballistic_conductance_per_fOhm_m2": 0.987, "percent_of_channels_reflected": 46.6, "program's_estimate_of_the_k_sum's_error_in_the_conductance_percent": 0.7}, "LAK": {"specific_resistance_fOhm_m2": 0.97, "conductance_per_fOhm_m2": 0.4897, "perfect_crystal's_ballistic_conductance_per_fOhm_m2": 0.933, "percent_of_channels_reflected": 47.5, "program's_estimate_of_the_k_sum's_error_in_the_conductance_percent": 0.7}}, "clean_boundary's_specific_resistance_fOhm_m2": {"r²SCAN": 0.914, "PBEsol": 0.867, "LAK": 0.948}, "added_resistance_fOhm_m2": {"r²SCAN": 0.022, "PBEsol": 0.016, "LAK": 0.022}, "added_as_percent_of_the_clean": {"r²SCAN": 2, "PBEsol": 2, "LAK": 2}, "agreement": "The change is within our margin of 3% in every method.", "in_r²SCAN": {"guest's_neighbours_within_1.25_times_its_shortest_bonds_A": {"Cu": [2.6, 2.73, 2.73], "Al": [2.79, 2.87, 2.93, 3.05, 3.06, 3.1, 3.11, 3.2, 3.31]}, "widening_over_the_clean_boundary_A": 0.14, "grains'_slide_from_the_start_A": 0.03, "largest_change_in_a_distance_under_3.5_A_from_the_start_A": 0.14, "guest's_Bader_charge_e": "left out, as the program doubted its basins"}, "notes_on_the_results": {"doubts": ["In r²SCAN and PBEsol and LAK this cell or the clean one lacks the second, refined self-consistent run, so their difference is less sure."]}}], "the_boundary": {"about": "In r²SCAN, for the clean boundary in the periodic bicrystal. A bond joins unlike atoms within 3.2 Å. An atom is disturbed if its neighbours lie, as a root mean square, over a tenth of the shortest bond from their places in either grain.", "lattice_constants_A": [6.001, 6.001, 4.8], "energy_J_m2": 0.283, "excess_volume_A3_per_A2": 0.0, "repeat's_area_A2": 36.9, "the_boundary's_plane_is": "no mirror or glide plane", "disturbed_atoms_per_nm2": 35.2, "net_bonds_missing_per_nm2": 2.7, "shortest_distances_A": {"bicrystal": {"Al–Al": 2.63, "Al–Cu": 2.45, "Cu–Cu": 2.38}, "bulk": {"Al–Al": 2.7, "Al–Cu": 2.56, "Cu–Cu": 2.4}}}, "structure_at_2.71_guests_per_nm2": {"guest's_place_among_the_atoms_between_counted_from_0": 19, "repeat_in_the_plane_A": [[7.6847, 0.0, 0.0], [0.8445, 4.8015, 0.0]], "lower_crystal": {"fills_the_heights_below_A": 4.832, "vectors_A": [[0.8445, 4.8015, 0.0], [-7.6847, 0.0, 0.0], [-3.8423, -1.8753, 2.3425]], "atoms_A": [["Cu", 8.473, 4.675, 6.589], ["Cu", 6.974, 6.138, 7.76], ["Al", 12.312, 5.275, 8.293], ["Al", 6.978, 3.663, 8.398], ["Al", 9.969, 3.131, 7.972], ["Al", 9.321, 5.807, 8.719]]}, "atoms_between_A": [["Cu", 2.291, 3.215, 5.414], ["Al", 5.292, 0.22, 5.63], ["Al", 7.636, 2.352, 5.948], ["Al", 2.293, 0.74, 6.055], ["Al", 4.636, 2.897, 6.382], ["Cu", 8.484, 4.68, 6.597], ["Cu", 6.133, 1.357, 7.761], ["Al", 2.285, 3.132, 7.986], ["Al", 3.784, 0.495, 8.297], ["Al", 6.961, 3.684, 8.362], ["Al", 0.796, 1.003, 8.725], ["Cu", 4.625, 2.834, 8.938], ["Cu", 3.129, 4.276, 10.146], ["Al", 6.127, 1.334, 10.311], ["Al", 0.763, 3.412, 10.56], ["Al", 3.197, 1.782, 10.766], ["Al", 5.506, 4.013, 11.053], ["Cu", 0.788, 0.97, 11.288], ["Cu", 6.943, 2.49, 12.391], ["Sn", 3.04, 4.055, 12.869], ["Al", 7.703, 4.772, 12.941], ["Al", 4.747, 1.694, 13.166], ["Al", 1.38, 1.92, 13.551], ["Cu", 5.48, 4.09, 13.762], ["Cu", 7.048, 2.657, 14.903], ["Al", 3.265, 0.784, 15.279], ["Al", 6.152, 0.329, 15.67], ["Al", 1.607, 3.559, 15.688], ["Al", 4.765, 2.935, 15.938], ["Cu", 0.897, 1.197, 16.056], ["Cu", 3.228, 4.479, 17.294], ["Al", 7.084, 2.704, 17.492], ["Al", 4.724, 0.544, 17.892], ["Al", 2.395, 2.146, 17.97], ["Al", 0.06, 0.048, 18.254], ["Cu", 4.749, 3.019, 18.473], ["Cu", 6.26, 1.558, 19.642], ["Al", 3.256, 4.552, 19.858], ["Al", 0.914, 2.408, 20.19], ["Al", 6.247, 4.027, 20.296], ["Al", 3.912, 1.877, 20.604], ["Cu", 0.072, 0.08, 20.811], ["Cu", 2.419, 3.415, 21.986], ["Al", 6.266, 1.622, 22.2], ["Al", 4.762, 4.28, 22.532], ["Al", 1.577, 1.086, 22.628], ["Al", 7.76, 3.752, 22.951], ["Cu", 3.92, 1.954, 23.168]], "upper_crystal": {"fills_the_heights_above_A": 23.75, "vectors_A": [[-0.8445, -4.8015, 0.0], [7.6847, 0.0, 0.0], [3.8423, 1.8753, 2.3425]], "atoms_A": [["Cu", 0.075, 0.074, 20.822], ["Cu", 1.573, -1.389, 21.993], ["Al", -3.765, -0.526, 22.527], ["Al", 1.57, 1.087, 22.631], ["Al", -1.421, 1.618, 22.206], ["Al", -0.773, -1.057, 22.952]]}}, "notes_on_the_results": {"doubts": ["Its disturbed atoms lie in separate layers, or spread over more than 9 Å, so it may include a fault beside the named boundary, and its values are those of the whole."]}, "run_times": ["r²SCAN relaxation between two leads, in our DFT code (84 atoms): 11 s on one H200.", "r²SCAN relaxation of a bicrystal and its third vector, in our DFT code, 2 runs (144 atoms): 66 to 108 s each on 32 vCPUs (AMD EPYC, AMD EPYC 9755).", "r²SCAN relaxation between two leads, in our DFT code, 2 runs (84 to 168 atoms): 74 to 178 s each on 32 vCPUs (AMD EPYC).", "r²SCAN transmission in our DFT code, 3 runs (120 to 240 atoms): 1,759 to 6,971 s each on 32 vCPUs (AMD EPYC, Intel Xeon).", "PBEsol transmission in our DFT code, 3 runs (120 to 240 atoms): 1,686 to 2,947 s each on 32 vCPUs (AMD EPYC, Intel Xeon).", "LAK transmission in our DFT code, 3 runs (120 to 240 atoms): 1,526 to 6,137 s each on 32 vCPUs (AMD EPYC, Intel Xeon).", "r²SCAN relaxation of a bicrystal and its third vector, in our DFT code, 2 runs (72 atoms): 87 to 205 s each on 16 vCPUs (Intel Xeon)."]}